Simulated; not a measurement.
{"formula": "Fr2OsBr6", "space_group": "Fm-3m", "property": "effective masses", "method": {"name": "r²SCAN+rVV10 without spin–orbit coupling or phonons, as the bare bands' conductivity masses, averaged over each edge's carriers at 300 K", "program": "The DFT code and BoltzTraP2 26.3.1"}, "notes": ["The distance to the next band is the least at one k-point, among the states within 0.1 eV of the edge.", "The masses are averaged over magnetic domains.", "The moments are held in their order, which a real crystal may have lost at 300 K. Another order, even of nearly the same energy, can halve or double a heavy mass.", "The magnetic cell is 4 times as large as the crystal's primitive cell. That folds the bands, so the next band can be the same one, brought from another wavevector.", "The remaining notes are on the crystal's structure and ground state.", "Nearly all the compounds of Fr from which the hull is built are copies of like elements' compounds, so a missing competing phase is likelier than usual.", "The ground state's band edges weren't searched for again with spin–orbit coupling, so its gap with that may be too wide. The ground state's two gaps alone don't show whether spin–orbit coupling has inverted the bands.", "Without a U, the gap in r²SCAN+rVV10 of a compound with moments on an open d shell can be several times too narrow.", "With spin–orbit coupling a gap in r²SCAN+rVV10 is usually too narrow, unless the bands are inverted, so it needn't be nearer the real one than the gap without.", "The magnetic orders were compared without spin–orbit coupling, which is strong on Os, and can change which is lowest.", "r²SCAN+rVV10 can choose the wrong magnetic order, or give one to a crystal that really has none."], "caution": "Some of these results are doubtful; see the notes after them.", "structure": {"cell": {"a": 10.719}, "sites": [["Fr", "8c", 0.25, 0.25, 0.25], ["Os", "4a", 0, 0, 0], ["Br", "24e", 0.2333, 0, 0]], "relaxed_in": "r²SCAN+rVV10", "starting_structure": "a guess, made by putting other elements into another crystal's structure, with its cell estimated from like compounds, by learned potentials and a fit to DFT's volumes"}, "values": {"electron_mass_mₑ": 20, "electron_density_of_states_mass_mₑ": 11, "effective_density_of_conduction_states_at_300_K_per_cm3": 9.6e+20, "distance_to_the_next_conduction_band_of_its_spin_eV": 0.0, "hole_mass_mₑ": 17, "hole_density_of_states_mass_mₑ": 10, "effective_density_of_valence_states_at_300_K_per_cm3": 8.2e+20, "distance_to_the_next_valence_band_of_its_spin_eV": 0.0}, "ground_state": {"method": "r²SCAN+rVV10", "program": "dft", "energy_above_hull_meV_per_atom": 0, "magnetic_order": "antiferromagnetic"}, "notes_on_the_results": {"notes": ["Spin–orbit coupling, which is left out, takes much of r²SCAN+rVV10's gap, so the real masses may be far from these, and even several times lighter.", "The gap of these bands, 0.43 eV, is well under HSE06's, 1.50, so their edges may be other states than the real ones, or have other shapes.", "The interpolation failed our checks on a uniform k-mesh of 48 points, so these masses are from one of 128, with any finer points near the band edges.", "A check of the slopes at some points suggests that the interpolation makes the electrons about 9% too heavy.", "The remaining notes are on the crystal's structure and ground state.", "In its magnetic order, a distortion strains the crystal by up to 0.5% and shifts atoms by up to 0.01 Å, which is averaged out in the structure that is given.", "By the formula's charges, its Os has four 5d electrons, and in an octahedron spin–orbit coupling usually leaves such an ion with no moment (J = 0). So the real crystal may well have no moments on Os, and no order of them. In our tests K₂OsBr₆ and Ba₂YIrO₆ kept their moments even with the coupling, though both are really non-magnetic (Warzanowski et al., doi:10.1103/PhysRevB.108.125120, 2023; and Hammerath et al., arXiv:1707.06027, 2017)."], "on_the_method": {"known_error": "We have no test on magnets or on bands as narrow as its electrons' and holes', whose masses depend strongly on the functional, and whose real carriers often hop as small polarons."}}, "run_times": {"this_property": ["r²SCAN+rVV10 single point with band energies, 13 runs (36 atoms, 64 k-points, spin-polarised): from 4.7 min (bands at 19 k-points) to 19 min (bands at 280 k-points) on 16 vCPUs, summing to 1.9 h.", "BoltzTraP2, band interpolation and Boltzmann transport, 2 runs (36 atoms, 16 bands): 4 s (69 irreducible k-points) and 6 s (482 irreducible k-points) on 4 vCPUs (AMD EPYC).", "Together these used 31 vCPU-hours."]}}